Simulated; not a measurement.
{"formula": "YAcCo4B4", "space_group": "P4/mmm", "property": "relaxed structure and formation energy", "method": {"name": "r²SCAN", "program": "dft", "known_error": "On alloys and other crystals with few anions or none in our tests, it missed measured formation enthalpies by 0.05 eV per atom and volumes by 1.5% on average."}, "notes": ["A learned potential took the relaxation's first steps, and DFT finished it. No distortion of lower symmetry was looked for, except any that an order of spins or orbitals brings, so the crystal may be unstable against one.", "The values with spin–orbit coupling rest on a further run, with no atom moved. All the others leave it out.", "The hull is built from a list of measured and predicted phases of these elements, in the same method. Most of those were relaxed by a learned potential and then loosely by DFT, which in a few left the potential's cell as it was.", "In our tests the cohesive energies of 22 transition metals missed by 0.4 eV per atom on average, and a compound carries its elements' errors in proportion.", "The states at the Fermi level are averaged over about 0.1 eV.", "A label such as B1 counts that element's sites, in the structure's order.", "Our list of phases has no other structure of this formula, so none was compared.", "r²SCAN puts the magnetic metals Cr, Fe and Co too low in energy beside many of their compounds, so one that has been made can seem unstable, most of all where that element is among its competing phases. In our tests, the formation energies of CoSb, Co₂P, Zr₂Co, HfCo₂, FeGe, FeSi and Cr₃Si lay about 0.1 to 0.2 eV per atom above measured ones, but those of Pt's alloys with Cr or Fe (CrPt₃, FePt, FePt₃ and Fe₃Pt) lay about as far below.", "Actinium has no stable isotope, so this crystal is radioactive."], "structure": {"cell": {"a": 3.572, "c": 10.08}, "sites": [["Y", "1a", 0, 0, 0], ["Ac", "1d", 0.5, 0.5, 0.5], ["Co", "4i", 0, 0.5, 0.2302], ["B", "2g", 0, 0, 0.3135], ["B", "2h", 0.5, 0.5, 0.1439]], "relaxed_in": "r²SCAN", "before_relaxation": {"source": "a guess, made by putting other elements into another crystal's structure, and relaxing or resizing it with learned potentials", "space_group": "P4/mmm", "cell": {"a": 3.584, "c": 10.037}, "sites": [["Y", "1a", 0, 0, 0], ["Ac", "1d", 0.5, 0.5, 0.5], ["Co", "4i", 0, 0.5, 0.2318], ["B", "2g", 0, 0, 0.3156], ["B", "2h", 0.5, 0.5, 0.1455]]}}, "values": {"formation_energy_eV_per_atom": -0.436, "energy_above_hull_meV_per_atom": 3, "cohesive_energy_eV_per_atom": 5.57, "band_gap_eV": 0.0, "states_at_fermi_level_per_eV_per_atom": 0.38, "unenhanced_sommerfeld_coefficient_mJ_per_K2_per_mol_of_atoms": 0.9, "density_g_per_cm3": 7.68, "volume_Å3_per_atom": 12.86, "magnetic_order": "none", "formation_energy_with_spin_orbit_eV_per_atom": -0.437, "band_gap_with_spin_orbit_eV": 0.0, "states_at_fermi_level_with_spin_orbit_per_eV_per_atom": 0.39, "dimensions_of_bonding": 3, "is_polar": false, "nearest_neighbours_Å": {"Co–B": 1.97, "Y–B": 2.91, "Ac–B": 3.15}, "neighbours": {"Y": "10 B (8 at 2.91 and 2 at 3.16 Å), 8 Co at 2.93 Å and 4 Y at 3.57 Å", "Ac": "8 B at 3.15 Å, 8 Co at 3.25 Å and 4 Ac at 3.57 Å [AcB₈ cube; 2 more B at 3.59 Å]", "Co": "4 B (2 at 1.97 and 2 at 1.99 Å), 4 Co at 2.53 Å, 2 Y at 2.93 Å and 2 Ac at 3.25 Å", "B1": "4 Co at 1.97 Å and 4 Ac at 3.15 Å", "B2": "4 Co at 1.99 Å and 4 Y at 2.91 Å"}, "lowest_mixture_of_other_formulas": [{"formula": "AcCo2B2", "space_group": "I4/mmm", "share_of_atoms": 0.5, "formation_energy_eV_per_atom": -0.352, "structure_is_by_analogy": true}, {"formula": "YCo2B2", "space_group": "I4/mmm", "share_of_atoms": 0.5, "formation_energy_eV_per_atom": -0.526, "structure_is_from": "the Materials Project"}], "energy_above_that_mixture_meV_per_atom": 3}, "notes_on_the_results": {"notes": ["The formation energy is relative to hcp Y (ferromagnetic in r²SCAN, unlike the real metal; the moments lower that metal by about 40 meV per Y atom), fcc Ac, ferromagnetic fcc Co (lower in r²SCAN than its usual form) and α-rhombohedral B.", "The relaxed crystal is itself among the listed phases, one built by analogy with a form of GdYCo₄B₄.", "No lower state came from starting with parallel or opposed spins."]}, "run_times": {"relaxation_and_ground_state": ["The learned potential PET-OMat, first guess at the structure, which DFT may not use (10 atoms): 8 s on 4 vCPUs (AMD EPYC).", "r²SCAN single point, 9 runs: from 7 s (10 atoms, 256 k-points, light settings) to 44 s (10 atoms, 256 k-points, spin-polarised, light settings) on 4 vCPUs (AMD EPYC), summing to 4.0 min.", "r²SCAN single point (20 atoms, 128 k-points, spin-polarised, light settings): 13 s on 16 vCPUs (AMD EPYC).", "r²SCAN relaxation (10 atoms, 288 k-points, 7 steps): 64 s on 4 vCPUs (AMD EPYC).", "r²SCAN single point with band energies (10 atoms, 384 k-points, bands at 164 k-points): 12 s on 16 vCPUs (Intel Xeon).", "r²SCAN single point with density of states (10 atoms, 128 k-points, 1,024-point k-mesh for the density of states): 15 s on 4 vCPUs (AMD EPYC).", "r²SCAN+SOC single point with density of states (10 atoms, 128 k-points, 1,024-point k-mesh for the density of states): 30 s on 16 vCPUs (AMD EPYC).", "Together these used 37 vCPU-minutes."]}}